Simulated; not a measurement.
{"formula": "C8H4BrN2OTl", "space_group": "P2_1/c", "property": "spin–orbit splittings at the band edges", "method": {"name": "r²SCAN with spin–orbit coupling", "program": "dft", "known_error": "In our tests on 11 semiconductors with no atom heavier than tellurium, r²SCAN's split-off energies were typically 5% under the measured ones (in Carrier and Wei, arXiv:cond-mat/0403409), while its gaps are usually too narrow, and its spin splittings have had only one test against measurement (Sakano et al., arXiv:1205.3005)."}, "notes": ["The bands, and so the gap, were made self-consistent with spin–orbit coupling, with no atom moved.", "The crystal has an inversion, which with time reversal keeps every level twofold, so no band's spins are split.", "Coordinates of k are in the reciprocal axes of the conventional cell.", "The remaining notes are on the crystal's structure and ground state.", "The gap in r²SCAN+rVV10 is typically 20 to 30% too narrow, by our tests."], "values": {"r²SCAN_gap_without_the_coupling_eV": 2.25, "r²SCAN_gap_with_the_coupling_eV": 2.23, "valence_top_at": "near k = (0, 0.23, 0)", "conduction_bottom_at": "near k = (0.08, 0, −0.38)", "valence_spin_splitting_meV": 0, "valence_spin_splitting_coefficient_α_eV_Å": 0, "conduction_spin_splitting_meV": 0, "conduction_spin_splitting_coefficient_α_eV_Å": 0}, "structure": {"cell": {"a": 13.035, "b": 3.978, "c": 20.988, "beta": 126.64}, "sites": [["Tl", "4e", 0.1558, 0.2038, 0.1061], ["C", "4e", 0.149, 0.0195, 0.8176], ["C", "4e", 0.1638, 0.1951, 0.4286], ["C", "4e", 0.2052, 0.5941, 0.2826], ["C", "4e", 0.2208, 0.1942, 0.8898], ["C", "4e", 0.2326, 0.5231, 0.9957], ["C", "4e", 0.3345, 0.967, 0.8203], ["C", "4e", 0.3504, 0.2529, 0.9259], ["C", "4e", 0.4079, 0.1402, 0.8916], ["O", "4e", 0.0133, 0.2167, 0.4488], ["N", "4e", 0.0532, 0.1878, 0.9067], ["N", "4e", 0.2823, 0.7003, 0.0504], ["H", "4e", 0.0488, 0.531, 0.2895], ["H", "4e", 0.1484, 0.7334, 0.2273], ["H", "4e", 0.4074, 0.1154, 0.4823], ["H", "4e", 0.5083, 0.1846, 0.9196], ["Br", "4e", 0.4147, 0.6962, 0.2749]], "relaxed_in": "r²SCAN+rVV10", "starting_structure": "a measured one from the Crystallography Open Database"}, "ground_state": {"method": "r²SCAN+rVV10", "program": "dft", "energy_above_hull_meV_per_atom": 451, "magnetic_order": "none"}, "notes_on_the_results": {"notes": ["Without the coupling, neither edge is a threefold level that lies clear of the other bands, so no split-off energy is given."]}, "run_times": {"this_property": ["r²SCAN single point, 2 runs (68 atoms): 10 s (12 k-points) and 18 s (48 k-points) on 16 vCPUs.", "r²SCAN single point with band energies, 2 runs (68 atoms, 12 k-points): 22 s (bands at 32 k-points) and 25 s (bands at 38 k-points) on 16 vCPUs (AMD EPYC).", "r²SCAN+SOC single point with band energies (68 atoms, 12 k-points, with a search for the band edges over many further k-points): 58 s on 16 vCPUs (AMD EPYC).", "Together these used 35 vCPU-minutes."]}}